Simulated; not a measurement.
{"formula": "RhF3", "space_group": "Pnma", "property": "band gap", "method": {"name": "HSE06, without phonons or spin–orbit coupling, but for the values that name the coupling", "program": "dft", "known_error": "In our tests on 13 compounds of Ru, Rh or Os without moments, to which it gave under 2.3 eV, HSE06's gap was always wider than the measured one, by 0.35 eV on average."}, "notes": ["If this gap lies between the filled and the empty d levels of Rh, excitations within that shell can absorb light far below it.", "Coordinates of k are in the reciprocal axes of the conventional cell."], "structure": {"cell": {"a": 5.337, "b": 7.332, "c": 4.942}, "sites": [["Rh", "4a", 0, 0, 0], ["F", "4c", 0.0468, 0.25, 0.1474], ["F", "8d", 0.1768, 0.0715, 0.6645]], "relaxed_in": "r²SCAN", "starting_structure": "a calculated one from the Alexandria database"}, "values": {"band_gap_eV": 2.99, "gap_type": "indirect", "valence_top_at": "Γ", "conduction_bottom_at": "zone-boundary point k = (0.5, 0, 0.5)", "least_direct_gap_eV": 3.07, "least_direct_gap_at": "Γ", "band_gap_with_spin_orbit_eV": 2.98}, "ground_state": {"method": "r²SCAN", "program": "dft", "energy_above_hull_meV_per_atom": 16, "band_gap_eV": 1.23, "magnetic_order": "none"}, "notes_on_the_results": {"notes": ["The gap with spin–orbit coupling is HSE06's, less the 0.01 eV that the coupling takes from the gap in r²SCAN on this structure.", "The remaining notes are on the crystal's structure and ground state.", "The crystal lies 16 meV per atom above another structure of this formula, a measured one (COD 2310599) in space group R-3c."]}, "run_times": {"this_property": ["HSE06 single point with band energies (16 atoms, 90 k-points, bands at 8 k-points): 27 s on 16 vCPUs (AMD EPYC).", "r²SCAN+SOC single point with band energies (16 atoms, 72 k-points, with a search for the band edges over many further k-points): 13 s on 16 vCPUs (AMD EPYC).", "Together these used 11 vCPU-minutes.", "Of these, the runs added for a study of the band edges with spin–orbit coupling (methods run: r²SCAN+SOC) used 3.5 vCPU-minutes.", "A calculation may also rest on runs that weren't added for it."]}}